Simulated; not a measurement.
{"formula": "Y2Pt4Al3Sn", "space_group": "P-4m2", "property": "Bader charges", "method": {"name": "r²SCAN, with Bader's analysis of the density", "program": "our DFT code", "known_error": "In our tests on over 100 crystals, our DFT code's and VASP's mean charges of an element differed by 0.01 e in the median, and by about 0.3 e at most, in perchlorates, where our DFT code's match a calculation with all the electrons."}, "notes": ["Sites are numbered by element in the order of the structure's list, and are given only where an element's atoms differ by 0.05 e or more.", "A Bader charge is not an oxidation state: in a salt it's usually smaller, and in an alloy it also counts how the atoms share the space.", "Our own script averages the atoms' charges, and gives any maximum of the density on a bond between two like atoms of a non-metal or metalloid to those atoms.", "Electrons between the atoms, as in an electride, count as an atom's unless the density has a maximum there.", "The values leave out spin–orbit coupling."], "structure": {"cell": {"a": 4.193, "c": 10.773}, "sites": [["Y", "2g", 0, 0.5, 0.2462], ["Pt", "1a", 0, 0, 0], ["Pt", "1b", 0.5, 0.5, 0], ["Pt", "2g", 0, 0.5, 0.6494], ["Al", "1c", 0.5, 0.5, 0.5], ["Al", "2g", 0, 0.5, 0.8734], ["Sn", "1d", 0, 0, 0.5]], "relaxed_in": "r²SCAN", "starting_structure": "a calculated one from the Alexandria database"}, "values": {"mean_charges_e": {"Y": 1.83, "Pt": -2.38, "Al": 1.86, "Sn": 0.28}, "charges_of_unlike_sites_e": {"Pt1": -1.99, "Pt2": -1.99, "Pt3": -2.77, "Al1": 1.73, "Al2": 1.92}, "mean_basin_volumes_Å3": {"Y": 15.6, "Pt": 29.3, "Al": 7.0, "Sn": 19.7}}, "ground_state": {"method": "r²SCAN", "program": "our DFT code", "energy_above_hull_meV_per_atom": 69, "magnetic_order": "none"}, "run_times": {"this_property": ["Our DFT code, r²SCAN single point with Bader charges (10 atoms, 432 k-points): 34 s on 4 vCPUs (AMD EPYC)."]}}